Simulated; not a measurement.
{"formula": "RbCoBr3", "space_group": "P6_3/mmc", "property": "magnetic ordering temperature, exchange couplings and magnons", "method": {"name": "r²SCAN+U+rVV10 (U = 2.3 eV on Co) fit to collinear orders' energies, with a classical Monte Carlo", "program": "The DFT code and UppASD 6.0.2", "known_error": "On oxides and fluorides with a U it was mostly too low, and came within a quarter of the measured ordering temperature for 7 of 9 in our first test but only 1 of 11 in a second, where it gave 0.1 to 2 times the measured one, and it was far too high for a ferromagnetic iodide."}, "notes": ["These values belong to the calculated collinear order, which may well not be the real one, and another order would have others.", "The couplings are from the energies of collinear orders, with the relaxed crystal held. 10 runs were made, in cells of up to 20 atoms. The k-meshes have 18 to 36 points.", "The Curie–Weiss temperature is much rougher than an ordering temperature, and can have the wrong sign where couplings compete.", "A coupling's neighbours are the number of such pairs that an atom of its first site has, on average.", "With the same couplings, quantum spins S would have mean-field and Curie–Weiss temperatures (S + 1)/S times as large as these classical ones.", "With a U the couplings and magnons may still be too strong. Classical spins order too low, which can hide that in the temperature.", "The remaining notes are on the crystal's structure and ground state.", "In our tests on five chlorides and bromides, the gap in r²SCAN with a U was up to 1.5 eV too narrow.", "r²SCAN+U+rVV10 can choose the wrong magnetic order, or give one to a crystal that really has none."], "caution": "Some of these results are doubtful; see the notes after them.", "values": {"neel_temperature_K": null, "mean_field_temperature_K": null, "curie_weiss_temperature_K": -39, "model_keeps_the_order": null, "magnon_bandwidth_meV": null, "mean_spins_with_what_they_induce_μB": {"Co": 3.0}, "chief_couplings": [{"pair": "Co–Co", "distance_Å": 3.1, "neighbours": 2, "spins": "opposed", "J_meV": -3.19}, {"pair": "Co–Co", "distance_Å": 7.35, "neighbours": 6, "spins": "67% opposed", "J_meV": -0.6}]}, "structure": {"cell": {"a": 7.347, "c": 6.195}, "sites": [["Rb", "2c", "1/3", "2/3", 0.25], ["Co", "2a", 0, 0, 0], ["Br", "6h", 0.836, 0.672, 0.25]], "relaxed_in": "r²SCAN+U+rVV10 (U = 2.3 eV on Co)", "starting_structure": "a calculated one from the Materials Project"}, "ground_state": {"method": "r²SCAN+U+rVV10", "program": "dft", "energy_above_hull_meV_per_atom": 4, "magnetic_order": "antiferromagnetic"}, "notes_on_the_results": {"notes": ["They are fitted to E = −Σ J e·e over pairs of unit vectors, so a positive J favours parallel spins. There are 3 couplings, out to 7.3 Å, which take in those of longer bonds. Of the couplings, 1 is too small to tell from none, and taken as none. The fit misses the energies by 0.44 meV per spin, where those energies span 8.6 meV per spin. So large a misfit could hide weak couplings that matter, so the results are rough.", "All of one atom's couplings add up to: Co +7.59 meV. In such a sum each counts as positive where it favours this order. In the model, parallel spins lie 8.8 meV per spin above this order, with the structure held.", "Cooled in UppASD, the model ends in a spiral or canted state, 0.30 meV per spin below this order. That gain is 7.3% of the cooled state's energy. In that state the Co–Co pairs at 7.35 Å that are parallel in this order have a mean cosine of −0.50, and the Co–Co pairs at 7.35 Å that are opposed in this order have a mean cosine of −0.50. The gain is under twice what the fit misses its own energies by, so it doesn't show which state is really lower.", "In a classical Monte Carlo (UppASD) the cooled state orders at 15 K, against 32 K in mean field. Since that state isn't the collinear order that was calculated, neither of its temperatures is given as a value."]}, "run_times": {"this_property": ["r²SCAN+U+rVV10 single point, 8 runs (spin-polarised): from 11 s (10 atoms, 36 k-points) to 70 s (20 atoms, 18 k-points) on 4 vCPUs (Intel Xeon), summing to 4.5 min.", "r²SCAN+U+rVV10 single point, 2 runs (20 atoms, 3×3×3 k-mesh, spin-polarised): 15 to 19 s each on 16 vCPUs (Intel Xeon).", "UppASD, classical Heisenberg Monte Carlo temperature scan with the model's ground state (4 spins and 16 couplings per cell, supercells of some thousands of spins): 50 s on 16 vCPUs (AMD EPYC).", "Together these used 40 vCPU-minutes."]}}